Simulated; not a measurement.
{"series": "A free film of a compound in the phase polar orthorhombic (Pca2₁) with (101) faces, 8 layers of cations thick, at -3% biaxial strain, with 1 × (OH⁻ added on the polarisation's positive face and H⁺ added on its negative one) in the cell", "what_changes": "the compound", "about": "These values are gathered from the members' own records, and the series may have further members that aren't given here. A pair of members is compared in the methods that have both. The methods disagree on it if two put it in opposite orders, each by more than any stated margin, and it's otherwise too close to tell if one is within that margin. Signs are counted likewise. A percentage is null where the mean size is within the margin. Agreement between methods doesn't show that they're right.", "quantities": [{"quantity": "the mean surface energy of its two faces, against free H2O at 0 K, in J/m²", "methods_and_checks": ["Single points, in VASP unless another code is named, on r²SCAN+rVV10 structures that the learned potential PET-MAD searched, at 0 K with static nuclei. One-shot HSE06 is HSE06's energy and levels on r²SCAN+rVV10's orbitals, without self-consistency. It hasn't been checked against measurements. A search with twice the effort, from another seed, found a lower form, by over 0.02 J/m², in 3 of 34 films with an ending or moved ions that keep their phase. The largest gain was 0.09 J/m², or 8% of their mean surface energy. The records give the forms so found, but a film with no such start may have missed as much."], "members": [{"member": "HfO2", "note": "The bare film that its change counts from is only metastable, 0.24 J/m² over one that has left the phase, in r²SCAN+rVV10.", "r²SCAN+rVV10": 1.434, "r²SCAN": 1.212, "PBEsol": 1.124, "LDA": 1.29, "one-shot HSE06": 1.132, "HSE06": 1.127}, {"member": "ZrO2", "r²SCAN+rVV10": 1.287, "r²SCAN": 1.084, "PBEsol": 1.03, "LDA": 1.194, "one-shot HSE06": 1.044, "HSE06": 1.042}, {"member": "Hf0.5Zr0.5O2", "note": "The bare film that its change counts from is only metastable, 0.17 J/m² over one that has left the phase, in r²SCAN+rVV10.", "r²SCAN+rVV10": 1.341, "r²SCAN": 1.129, "PBEsol": 1.064, "LDA": 1.229, "one-shot HSE06": 1.074, "HSE06": 1.07}], "agreement": {"margin": 0.02, "all methods": {"on_each_member's_sign": {"agree": 3, "disagree": 0}, "on_each_pair's_order": {"agree": 3, "disagree": 0}}, "r²SCAN against r²SCAN+rVV10": {"on_each_member's_sign": {"agree": 3, "disagree": 0}, "on_each_pair's_order": {"agree": 3, "disagree": 0}, "mean_difference": -0.212, "mean_absolute_difference_as_percent_of_the_mean_size": 15.7, "mean_absolute_difference_in_changes_between_members_as_percent_of_their_mean_size": 12.9}, "PBEsol against r²SCAN+rVV10": {"on_each_member's_sign": {"agree": 3, "disagree": 0}, "on_each_pair's_order": {"agree": 3, "disagree": 0}, "mean_difference": -0.281, "mean_absolute_difference_as_percent_of_the_mean_size": 20.8, "mean_absolute_difference_in_changes_between_members_as_percent_of_their_mean_size": 36.1}, "LDA against r²SCAN+rVV10": {"on_each_member's_sign": {"agree": 3, "disagree": 0}, "on_each_pair's_order": {"agree": 3, "disagree": 0}, "mean_difference": -0.116, "mean_absolute_difference_as_percent_of_the_mean_size": 8.6, "mean_absolute_difference_in_changes_between_members_as_percent_of_their_mean_size": 34.7}, "one-shot HSE06 against r²SCAN+rVV10": {"on_each_member's_sign": {"agree": 3, "disagree": 0}, "on_each_pair's_order": {"agree": 3, "disagree": 0}, "mean_difference": -0.271, "mean_absolute_difference_as_percent_of_the_mean_size": 20.0, "mean_absolute_difference_in_changes_between_members_as_percent_of_their_mean_size": 40.1}, "HSE06 against r²SCAN+rVV10": {"on_each_member's_sign": {"agree": 3, "disagree": 0}, "on_each_pair's_order": {"agree": 3, "disagree": 0}, "mean_difference": -0.274, "mean_absolute_difference_as_percent_of_the_mean_size": 20.3, "mean_absolute_difference_in_changes_between_members_as_percent_of_their_mean_size": 42.2}}}, {"quantity": "the film's energy over the compound's usual crystal, against free H2O at 0 K, in meV per cation", "methods_and_checks": ["Single points, in VASP unless another code is named, on r²SCAN+rVV10 structures that the learned potential PET-MAD searched, at 0 K with static nuclei. One-shot HSE06 is HSE06's energy and levels on r²SCAN+rVV10's orbitals, without self-consistency. It hasn't been checked against measurements. A search with twice the effort, from another seed, found a lower form, by over 0.02 J/m², in 3 of 34 films with an ending or moved ions that keep their phase. The largest gain was 0.09 J/m², or 8% of their mean surface energy. The records give the forms so found, but a film with no such start may have missed as much."], "members": [{"member": "HfO2", "note": "The bare film that its change counts from is only metastable, 0.24 J/m² over one that has left the phase, in r²SCAN+rVV10.", "r²SCAN+rVV10": 511.8, "r²SCAN": 481.2, "PBEsol": 440.6, "LDA": 436.1, "one-shot HSE06": 462.3, "HSE06": 461.4}, {"member": "ZrO2", "r²SCAN+rVV10": 462.2, "r²SCAN": 432.7, "PBEsol": 393.7, "LDA": 394.0, "one-shot HSE06": 418.3, "HSE06": 418.5}, {"member": "Hf0.5Zr0.5O2", "note": "The bare film that its change counts from is only metastable, 0.17 J/m² over one that has left the phase, in r²SCAN+rVV10.", "r²SCAN+rVV10": 480.1, "r²SCAN": 450.2, "PBEsol": 411.9, "LDA": 410.1, "one-shot HSE06": 434.6, "HSE06": 433.9}], "agreement": {"margin": 3.0, "all methods": {"on_each_member's_sign": {"agree": 3, "disagree": 0}, "on_each_pair's_order": {"agree": 3, "disagree": 0}}, "r²SCAN against r²SCAN+rVV10": {"on_each_member's_sign": {"agree": 3, "disagree": 0}, "on_each_pair's_order": {"agree": 3, "disagree": 0}, "mean_difference": -30.0, "mean_absolute_difference_as_percent_of_the_mean_size": 6.2, "mean_absolute_difference_in_changes_between_members_as_percent_of_their_mean_size": 2.2}, "PBEsol against r²SCAN+rVV10": {"on_each_member's_sign": {"agree": 3, "disagree": 0}, "on_each_pair's_order": {"agree": 3, "disagree": 0}, "mean_difference": -69.3, "mean_absolute_difference_as_percent_of_the_mean_size": 14.3, "mean_absolute_difference_in_changes_between_members_as_percent_of_their_mean_size": 6.0}, "LDA against r²SCAN+rVV10": {"on_each_member's_sign": {"agree": 3, "disagree": 0}, "on_each_pair's_order": {"agree": 3, "disagree": 0}, "mean_difference": -71.3, "mean_absolute_difference_as_percent_of_the_mean_size": 14.7, "mean_absolute_difference_in_changes_between_members_as_percent_of_their_mean_size": 15.1}, "one-shot HSE06 against r²SCAN+rVV10": {"on_each_member's_sign": {"agree": 3, "disagree": 0}, "on_each_pair's_order": {"agree": 3, "disagree": 0}, "mean_difference": -46.3, "mean_absolute_difference_as_percent_of_the_mean_size": 9.6, "mean_absolute_difference_in_changes_between_members_as_percent_of_their_mean_size": 11.3}, "HSE06 against r²SCAN+rVV10": {"on_each_member's_sign": {"agree": 3, "disagree": 0}, "on_each_pair's_order": {"agree": 3, "disagree": 0}, "mean_difference": -46.8, "mean_absolute_difference_as_percent_of_the_mean_size": 9.6, "mean_absolute_difference_in_changes_between_members_as_percent_of_their_mean_size": 13.5}}}, {"quantity": "the film's gap, in eV", "methods_and_checks": ["Single points, in VASP unless another code is named, on r²SCAN+rVV10 structures that the learned potential PET-MAD searched, at 0 K with static nuclei. One-shot HSE06 is HSE06's energy and levels on r²SCAN+rVV10's orbitals, without self-consistency. The crystals' ionisation energies in HSE06, one-shot or self-consistent, against 9 from photoemission on oxides and GaN: 7% off on average (our mark is 10%), and 3 are too large in size; the changes between them are 71% off (mark 50%), and 24 of 27 go the right way. This missed our marks. A search with twice the effort, from another seed, found a lower form, by over 0.02 J/m², in 3 of 34 films with an ending or moved ions that keep their phase. The largest gain was 0.09 J/m², or 8% of their mean surface energy. The records give the forms so found, but a film with no such start may have missed as much. With hydrogen on the faces, the levels depend on which of several nearly tied arrangements is lowest. In 33 of our first 94 watered films with several forms, those within 0.1 eV of each other differed by over 0.5 eV in the vacuum's step, and by up to 1.9 eV, or 30% of an ionisation energy. One-shot gaps are wider than self-consistent ones by 10% in TiO2, 32% in CeO2, and within 5% of them in our other compounds that had both."], "members": [{"member": "HfO2", "note": "The bare film that its change counts from is only metastable, 0.24 J/m² over one that has left the phase, in r²SCAN+rVV10.", "r²SCAN+rVV10": 4.27, "one-shot HSE06": 5.47, "HSE06": 5.33}, {"member": "ZrO2", "r²SCAN+rVV10": 3.86, "one-shot HSE06": 5.04, "HSE06": 4.99}, {"member": "Hf0.5Zr0.5O2", "note": "The bare film that its change counts from is only metastable, 0.17 J/m² over one that has left the phase, in r²SCAN+rVV10.", "r²SCAN+rVV10": 4.15, "one-shot HSE06": 5.35, "HSE06": 5.3}], "agreement": {"margin": 0.05, "all methods": {"on_each_member's_sign": {"agree": 3, "disagree": 0}, "on_each_pair's_order": {"agree": 2, "disagree": 0, "too_close_to_tell": 1}}, "one-shot HSE06 against r²SCAN+rVV10": {"on_each_member's_sign": {"agree": 3, "disagree": 0}, "on_each_pair's_order": {"agree": 3, "disagree": 0}, "mean_difference": 1.19, "mean_absolute_difference_as_percent_of_the_mean_size": 29.2, "mean_absolute_difference_in_changes_between_members_as_percent_of_their_mean_size": 4.9}, "HSE06 against r²SCAN+rVV10": {"on_each_member's_sign": {"agree": 3, "disagree": 0}, "on_each_pair's_order": {"agree": 2, "disagree": 0, "too_close_to_tell": 1}, "mean_difference": 1.11, "mean_absolute_difference_as_percent_of_the_mean_size": 27.2, "mean_absolute_difference_in_changes_between_members_as_percent_of_their_mean_size": 22.0}}}, {"quantity": "the crystal's ionisation energy through the film's faces, as their mean, in eV", "methods_and_checks": ["Single points, in VASP unless another code is named, on r²SCAN+rVV10 structures that the learned potential PET-MAD searched, at 0 K with static nuclei. One-shot HSE06 is HSE06's energy and levels on r²SCAN+rVV10's orbitals, without self-consistency. The crystals' ionisation energies in HSE06, one-shot or self-consistent, against 9 from photoemission on oxides and GaN: 7% off on average (our mark is 10%), and 3 are too large in size; the changes between them are 71% off (mark 50%), and 24 of 27 go the right way. This missed our marks. A search with twice the effort, from another seed, found a lower form, by over 0.02 J/m², in 3 of 34 films with an ending or moved ions that keep their phase. The largest gain was 0.09 J/m², or 8% of their mean surface energy. The records give the forms so found, but a film with no such start may have missed as much. With hydrogen on the faces, the levels depend on which of several nearly tied arrangements is lowest. In 33 of our first 94 watered films with several forms, those within 0.1 eV of each other differed by over 0.5 eV in the vacuum's step, and by up to 1.9 eV, or 30% of an ionisation energy. One-shot gaps are wider than self-consistent ones by 10% in TiO2, 32% in CeO2, and within 5% of them in our other compounds that had both."], "members": [{"member": "HfO2", "note": "The bare film that its change counts from is only metastable, 0.24 J/m² over one that has left the phase, in r²SCAN+rVV10.", "r²SCAN+rVV10": 6.41, "one-shot HSE06": 7.15, "HSE06": 7.09}, {"member": "ZrO2", "r²SCAN+rVV10": 6.36, "one-shot HSE06": 7.11, "HSE06": 7.03}, {"member": "Hf0.5Zr0.5O2", "note": "The bare film that its change counts from is only metastable, 0.17 J/m² over one that has left the phase, in r²SCAN+rVV10.", "r²SCAN+rVV10": 6.38, "one-shot HSE06": 7.13, "HSE06": 7.06}], "agreement": {"margin": 0.05, "all methods": {"on_each_member's_sign": {"agree": 3, "disagree": 0}, "on_each_pair's_order": {"agree": 0, "disagree": 0, "too_close_to_tell": 3}}, "one-shot HSE06 against r²SCAN+rVV10": {"on_each_member's_sign": {"agree": 3, "disagree": 0}, "on_each_pair's_order": {"agree": 0, "disagree": 0, "too_close_to_tell": 3}, "mean_difference": 0.747, "mean_absolute_difference_as_percent_of_the_mean_size": 11.7, "mean_absolute_difference_in_changes_between_members_as_percent_of_their_mean_size": null}, "HSE06 against r²SCAN+rVV10": {"on_each_member's_sign": {"agree": 3, "disagree": 0}, "on_each_pair's_order": {"agree": 0, "disagree": 0, "too_close_to_tell": 3}, "mean_difference": 0.677, "mean_absolute_difference_as_percent_of_the_mean_size": 10.6, "mean_absolute_difference_in_changes_between_members_as_percent_of_their_mean_size": null}}}, {"quantity": "the energy of the change from the bare film, against free H2O at 0 K, in eV for each pair of charges", "methods_and_checks": ["Single points, in VASP unless another code is named, on r²SCAN+rVV10 structures that the learned potential PET-MAD searched, at 0 K with static nuclei. One-shot HSE06 is HSE06's energy and levels on r²SCAN+rVV10's orbitals, without self-consistency. It hasn't been checked against measurements. A search with twice the effort, from another seed, found a lower form, by over 0.02 J/m², in 3 of 34 films with an ending or moved ions that keep their phase. The largest gain was 0.09 J/m², or 8% of their mean surface energy. The records give the forms so found, but a film with no such start may have missed as much."], "members": [{"member": "HfO2", "note": "The bare film that its change counts from is only metastable, 0.24 J/m² over one that has left the phase, in r²SCAN+rVV10.", "r²SCAN+rVV10": -4.239, "r²SCAN": -3.928, "PBEsol": -3.786, "LDA": -4.365, "one-shot HSE06": -3.577, "HSE06": -3.559}, {"member": "Hf0.5Zr0.5O2", "note": "The bare film that its change counts from is only metastable, 0.17 J/m² over one that has left the phase, in r²SCAN+rVV10.", "r²SCAN+rVV10": -4.002, "r²SCAN": -3.694, "PBEsol": -3.57, "LDA": -4.137, "one-shot HSE06": -3.347, "HSE06": -3.338}], "agreement": {"margin": 0.03, "all methods": {"on_each_member's_sign": {"agree": 2, "disagree": 0}, "on_each_pair's_order": {"agree": 1, "disagree": 0}}, "r²SCAN against r²SCAN+rVV10": {"on_each_member's_sign": {"agree": 2, "disagree": 0}, "on_each_pair's_order": {"agree": 1, "disagree": 0}, "mean_difference": 0.309, "mean_absolute_difference_as_percent_of_the_mean_size": 7.5, "mean_absolute_difference_in_changes_between_members_as_percent_of_their_mean_size": 1.3}, "PBEsol against r²SCAN+rVV10": {"on_each_member's_sign": {"agree": 2, "disagree": 0}, "on_each_pair's_order": {"agree": 1, "disagree": 0}, "mean_difference": 0.442, "mean_absolute_difference_as_percent_of_the_mean_size": 10.7, "mean_absolute_difference_in_changes_between_members_as_percent_of_their_mean_size": 8.9}, "LDA against r²SCAN+rVV10": {"on_each_member's_sign": {"agree": 2, "disagree": 0}, "on_each_pair's_order": {"agree": 1, "disagree": 0}, "mean_difference": -0.131, "mean_absolute_difference_as_percent_of_the_mean_size": 3.2, "mean_absolute_difference_in_changes_between_members_as_percent_of_their_mean_size": 3.8}, "one-shot HSE06 against r²SCAN+rVV10": {"on_each_member's_sign": {"agree": 2, "disagree": 0}, "on_each_pair's_order": {"agree": 1, "disagree": 0}, "mean_difference": 0.658, "mean_absolute_difference_as_percent_of_the_mean_size": 16.0, "mean_absolute_difference_in_changes_between_members_as_percent_of_their_mean_size": 3.0}, "HSE06 against r²SCAN+rVV10": {"on_each_member's_sign": {"agree": 2, "disagree": 0}, "on_each_pair's_order": {"agree": 1, "disagree": 0}, "mean_difference": 0.672, "mean_absolute_difference_as_percent_of_the_mean_size": 16.3, "mean_absolute_difference_in_changes_between_members_as_percent_of_their_mean_size": 6.8}}}, {"quantity": "the mean surface stress, in N/m", "methods_and_checks": ["Single points, in VASP unless another code is named, on r²SCAN+rVV10 structures that the learned potential PET-MAD searched, at 0 K with static nuclei. One-shot HSE06 is HSE06's energy and levels on r²SCAN+rVV10's orbitals, without self-consistency. It hasn't been checked against measurements. A search with twice the effort, from another seed, found a lower form, by over 0.02 J/m², in 3 of 34 films with an ending or moved ions that keep their phase. The largest gain was 0.09 J/m², or 8% of their mean surface energy. The records give the forms so found, but a film with no such start may have missed as much."], "members": [{"member": "HfO2", "note": "The bare film that its change counts from is only metastable, 0.24 J/m² over one that has left the phase, in r²SCAN+rVV10.", "r²SCAN+rVV10": 3.84}, {"member": "ZrO2", "r²SCAN+rVV10": 3.51}, {"member": "Hf0.5Zr0.5O2", "note": "The bare film that its change counts from is only metastable, 0.17 J/m² over one that has left the phase, in r²SCAN+rVV10.", "r²SCAN+rVV10": 3.79}]}, {"quantity": "the vacuum's level beside the polarisation's negative face, over that beside its positive one, in eV", "methods_and_checks": ["Single points, in VASP unless another code is named, on r²SCAN+rVV10 structures that the learned potential PET-MAD searched, at 0 K with static nuclei. One-shot HSE06 is HSE06's energy and levels on r²SCAN+rVV10's orbitals, without self-consistency. It hasn't been checked against measurements. A search with twice the effort, from another seed, found a lower form, by over 0.02 J/m², in 3 of 34 films with an ending or moved ions that keep their phase. The largest gain was 0.09 J/m², or 8% of their mean surface energy. The records give the forms so found, but a film with no such start may have missed as much. With hydrogen on the faces, the levels depend on which of several nearly tied arrangements is lowest. In 33 of our first 94 watered films with several forms, those within 0.1 eV of each other differed by over 0.5 eV in the vacuum's step, and by up to 1.9 eV, or 30% of an ionisation energy."], "members": [{"member": "HfO2", "note": "The bare film that its change counts from is only metastable, 0.24 J/m² over one that has left the phase, in r²SCAN+rVV10.", "r²SCAN+rVV10": -0.08, "r²SCAN": -0.09, "PBEsol": -0.07, "LDA": -0.03}, {"member": "ZrO2", "r²SCAN+rVV10": 0.07, "r²SCAN": 0.06, "PBEsol": 0.08, "LDA": 0.11}, {"member": "Hf0.5Zr0.5O2", "note": "The bare film that its change counts from is only metastable, 0.17 J/m² over one that has left the phase, in r²SCAN+rVV10.", "r²SCAN+rVV10": 0.0, "r²SCAN": -0.01, "PBEsol": 0.02, "LDA": 0.06}], "agreement": {"margin": 0.05, "all methods": {"on_each_member's_sign": {"agree": 1, "disagree": 0, "too_close_to_tell": 2}, "on_each_pair's_order": {"agree": 2, "disagree": 0, "too_close_to_tell": 1}}, "r²SCAN against r²SCAN+rVV10": {"on_each_member's_sign": {"agree": 2, "disagree": 0, "too_close_to_tell": 1}, "on_each_pair's_order": {"agree": 3, "disagree": 0}, "mean_difference": -0.01, "mean_absolute_difference_as_percent_of_the_mean_size": 20.0, "mean_absolute_difference_in_changes_between_members_as_percent_of_their_mean_size": 0.0}, "PBEsol against r²SCAN+rVV10": {"on_each_member's_sign": {"agree": 2, "disagree": 0, "too_close_to_tell": 1}, "on_each_pair's_order": {"agree": 3, "disagree": 0}, "mean_difference": 0.0133, "mean_absolute_difference_as_percent_of_the_mean_size": 26.7, "mean_absolute_difference_in_changes_between_members_as_percent_of_their_mean_size": 6.7}, "LDA against r²SCAN+rVV10": {"on_each_member's_sign": {"agree": 1, "disagree": 0, "too_close_to_tell": 2}, "on_each_pair's_order": {"agree": 2, "disagree": 0, "too_close_to_tell": 1}, "mean_difference": 0.05, "mean_absolute_difference_as_percent_of_the_mean_size": 100.0, "mean_absolute_difference_in_changes_between_members_as_percent_of_their_mean_size": 13.3}}}, {"quantity": "the polar shift in the film's middle, as a percentage of the crystal's", "methods_and_checks": ["Single points, in VASP unless another code is named, on r²SCAN+rVV10 structures that the learned potential PET-MAD searched, at 0 K with static nuclei. One-shot HSE06 is HSE06's energy and levels on r²SCAN+rVV10's orbitals, without self-consistency. It hasn't been checked against measurements. A search with twice the effort, from another seed, found a lower form, by over 0.02 J/m², in 3 of 34 films with an ending or moved ions that keep their phase. The largest gain was 0.09 J/m², or 8% of their mean surface energy. The records give the forms so found, but a film with no such start may have missed as much. With hydrogen on the faces, the levels depend on which of several nearly tied arrangements is lowest. In 33 of our first 94 watered films with several forms, those within 0.1 eV of each other differed by over 0.5 eV in the vacuum's step, and by up to 1.9 eV, or 30% of an ionisation energy."], "members": [{"member": "HfO2", "note": "The bare film that its change counts from is only metastable, 0.24 J/m² over one that has left the phase, in r²SCAN+rVV10.", "r²SCAN+rVV10": 111.0}, {"member": "ZrO2", "r²SCAN+rVV10": 111.0}, {"member": "Hf0.5Zr0.5O2", "note": "The bare film that its change counts from is only metastable, 0.17 J/m² over one that has left the phase, in r²SCAN+rVV10.", "r²SCAN+rVV10": 112.0}]}]}